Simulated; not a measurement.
{"property": "adsorption energy", "adsorbate": "SiH3(NMe2)", "adsorbate_name": "(dimethylamino)silane", "adsorbate_formula": "C2H9NSi", "surface": "bare WC(0001), ending in W", "series": ["Adsorption of SiH3(NMe2) on the bare close-packed faces of TiN, TaN and WC, changing the compound"], "definition": "The energy of the slab with one adsorbate, less those of the relaxed clean slab and the free adsorbate, so that a negative one means binding. It has no zero-point, thermal or spin–orbit term.", "method": "Plane-wave PAW DFT, with a dipole correction and Gaussian smearing of 0.2 eV, extrapolated to none. r²SCAN+rVV10 relaxed the slabs at a cutoff of 570 eV with a shifted 2×2 mesh, and their energies are single points with a Γ-centred 3×3 mesh. rev-vdW-DF2 and vdW-DF2 each relaxed the lowest structure and its references again, with no search of its own (so a looser form may be lower in it) and with the slab scaled to its own lattice, at 510 eV (570 for vdW-DF2). The free adsorbate is in a box, at Γ with 0.01 eV of smearing, relaxed from a conformer that the learned potential OrbMol chose. The DFT code's cutoffs are the middle of a smooth edge, and its single points have its search for lower electronic states. The slab's runs have no spin.", "slab": "The slab was cut from the bulk crystal, with 7 atomic layers, and W outermost on both sides. The lowest 3 are held at the bulk's places. Its cell has 48 W and 36 C, and one adsorbate on one side, which is 1.14 per nm².", "search": "The learned potential PET-MAD with D3 and another learned potential proposed poses from 240 starts and 48 further moves. DFT took a few steps in 6 trials, and went on to relax 3. The search was for the whole molecule, and didn't look for its reactions, whose products may lie much lower. Starts were put in contact, so a barrier may lie between the gas and a structure here.", "known_errors": "Against 5 measured energies of small molecules on RuO₂, IrO₂ and TiN, r²SCAN+rVV10 failed our check. It missed them by 0.47 eV on average (41% of their mean), mostly binding too strongly. The other methods' errors in the energies were 31% in rev-vdW-DF2, 17% in vdW-DF2 and 36% in RPBE. None of those adsorbates had Si. Against the RPA on its own structures, on Cu, Ru, Mo and TiN, r²SCAN+rVV10 bound molecules more strongly by 0.42 eV on average (44%, in 38 cases), and atoms and radicals by 0.45 eV (12%, in 17). rev-vdW-DF2 did so by 21% and 13%. In 70 random cases, two searches that were at least as thorough as this one differed by over 0.05 eV in five (by up to 1.2 eV, or about 50%), and in a sixth only one of them found a minimum with the molecule whole. So a lower structure is missed in a few per cent or more. In 25 cases, 1.3 to 2 times the area moved the energy by 0.02 eV on average (1%), and 0.19 at most. On ten metallic faces two more held layers moved CO's and O's energies by 0.06 eV on average (2%), and by 0.13 at most.", "adsorption_energy_eV": {"r²SCAN+rVV10": -3.66, "rev-vdW-DF2": -3.38, "vdW-DF2": -2.11}, "agreement": "The 3 functionals agree on the sign. They span 1.55 eV, or 42% of r²SCAN+rVV10's value.", "log10_of_the_desorption_rate_per_s": {"about": "Only an estimate, which takes the binding energy for the barrier. Its prefactor of 1e16 per second is assumed, and could be off by two or three powers of ten. Each 0.1 eV of error in the energy is about another, and r²SCAN+rVV10 mostly binds too strongly, so the true rate is probably higher, and may lie outside the range. A reaction may come first.", "150 °C": {"r²SCAN+rVV10": -28, "range_over_the_functionals": [-28, -9]}, "300 °C": {"r²SCAN+rVV10": -16, "range_over_the_functionals": [-16, -3]}}, "in_r²SCAN+rVV10": {"geometry": {"about": "A bond here is a distance within 0.4 Å of the sum of two covalent radii, or 0.3 Å with H.", "binding": "Its Si is bonded to 2 W of the surface; 2 of its H are each bonded to 1 W of the surface; its N is bonded to 1 W of the surface.", "bonds_to_the_surface": {"adsorbate Si (which had bonds to 3 H and 1 N) to surface W (which had 3 C among its neighbours)": {"ang": [2.54, 2.54], "bond_index_ICOBI": [0.43, 0.43]}, "adsorbate H (which had bonds to 1 Si) to surface W (which had 3 C among its neighbours)": {"ang": [1.83, 1.83], "bond_index_ICOBI": [0.33, 0.32]}, "adsorbate N (which had bonds to 2 C and 1 Si) to surface W (which had 3 C among its neighbours)": {"ang": [2.31], "bond_index_ICOBI": [0.4]}}, "height_of_its_lowest_Si_over_the_outermost_W_ang": 2.06, "its_most_changed_bonds_free_and_adsorbed_ang": {"Si–H": [[1.483, 1.705], [1.496, 1.704], [1.483, 1.492]], "Si–N": [[1.717, 1.825]], "C–N": [[1.45, 1.475], [1.45, 1.475]]}, "angles_free_and_adsorbed_deg": {"at its bonded N": [[112.9, 120.3, 120.3], [107.5, 114.0, 114.2]]}, "largest_move_in_the_slab_but_for_H_ang": {"W": 0.08}, "shortest_distance_to_its_periodic_images_ang": 5.77}, "parts_of_the_energy_eV": {"straining_the_slab": 0.14, "straining_the_adsorbate": 1.83, "between_its_periodic_images_without_the_slab": -0.01, "joining_the_two_in_those_shapes": -5.62}, "rVV10's_term_within_the_whole_eV": -0.6, "bader_charges_e": {"net_on_the_adsorbate's_atoms": -0.68, "at_its_closest_bonds_before_and_after": {"adsorbate Si (which had bonds to 3 H and 1 N)": [2.9, 1.97], "adsorbate H (which had bonds to 1 Si)": [-0.71, -0.6], "adsorbate N (which had bonds to 2 C and 1 Si)": [-1.54, -1.47], "surface W (which had 3 C among its neighbours)": [0.72, 0.86]}}, "dipole_of_the_free_adsorbate_debye": 1.03, "work_function_clean_and_covered_eV": [5.17, 4.2], "d_band_centre_of_the_clean_site_from_the_fermi_level_eV": {"W": 0.42}, "other_relaxed_structures": [{"binding": "Its Si is bonded to 3 W of the surface; 3 of its H are each bonded to 1 W of the surface.", "closest_bonds": ["adsorbate Si (which had bonds to 3 H and 1 N) to surface W (which had 3 C among its neighbours), 2.54 Å", "adsorbate Si (which had bonds to 3 H and 1 N) to surface W (which had 3 C among its neighbours), 2.54 Å"], "energy_from_the_same_zero_eV": -3.36}], "structure": {"about": "In Å, from the slab's nearest atom, with z along the outward normal.", "cell_ang": [[10.071, 0.0, 0.0], [-5.035, 8.721, 0.0], [0.0, 0.0, 29.0]], "adsorbate": ["Si 0.44 1.48 2.02", "H 0.17 3.15 1.82", "H -0.20 1.47 3.37", "H 0.19 -0.20 1.81", "C 2.73 2.66 3.05", "N 2.24 1.47 2.33", "C 2.73 0.29 3.05", "H 3.82 2.70 3.01", "H 2.41 2.64 4.10", "H 2.34 3.58 2.59", "H 3.82 0.25 3.01", "H 2.41 0.31 4.10", "H 2.34 -0.63 2.59"], "nearest_atoms_of_the_slab": ["W 0.00 0.00 0.00", "W 0.00 2.95 0.00", "W 2.55 1.48 0.03", "W 2.54 4.40 -0.05", "W 2.54 -1.45 -0.05", "W 0.00 -2.89 -0.05", "W 0.00 5.84 -0.05", "W 5.05 2.93 -0.05", "W 5.05 0.02 -0.05", "W -2.52 4.39 -0.05", "W -2.52 -1.43 -0.05", "C 1.69 0.04 -1.38", "C 1.69 2.92 -1.38", "C -0.83 4.39 -1.40", "C -0.83 -1.44 -1.41", "C -0.83 1.48 -1.38", "W -2.55 1.48 -0.04"]}}, "as_the_other_functionals_relaxed_it": {"rev-vdW-DF2": {"lattice_longer_by_percent": 0.3, "bond_from_its_Si_to_W_ang": 2.55}, "vdW-DF2": {"lattice_longer_by_percent": 2.4, "bond_from_its_Si_to_W_ang": 2.6}}, "orbital_levels_from_the_vacuum_eV": {"about": "An empty level within 1.2 eV of the vacuum is left out.", "r²SCAN+rVV10": {"free_adsorbate": {"highest_filled": -5.36}}}, "runs_below": "They are those on the slab with its adsorbate, and any that ran out of memory. The references' had like inputs, and are left out with their warnings. The first steps were stopped after six on purpose, which the DFT code can call a failure.", "run_times": ["relaxations with a learned potential, and not DFT (97 atoms): 36 s on one shared H100.", "search for poses with the learned potential PET-MAD-S 1.6.0 and D3 (97 atoms): 657 s on 16 vCPUs (Intel Xeon).", "r²SCAN+rVV10 first steps from several poses in the DFT code, 2 runs (97 atoms): 244 to 544 s each on 8 vCPUs (AMD EPYC).", "r²SCAN+rVV10 relaxation (97 atoms): 101 s on 8 vCPUs (AMD EPYC).", "r²SCAN+rVV10 single point, 3 runs (97 atoms): 287 to 1,014 s each on 8 vCPUs (AMD EPYC, Intel Xeon).", "rev-vdW-DF2 relaxation (97 atoms): 282 s on 8 vCPUs (Intel Xeon).", "rev-vdW-DF2 single point (97 atoms): 197 s on 8 vCPUs (Intel Xeon).", "vdW-DF2 relaxation (97 atoms): 309 s on 8 vCPUs (Intel Xeon).", "vdW-DF2 single point (97 atoms): 201 s on 8 vCPUs (Intel Xeon)."]}